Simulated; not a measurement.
{"material": "P-31c Ti₆O(10-10) on I-42m V₃S(101)", "family": "joints between two conductors", "design": {"substrate": "V3S", "film": "Ti6O", "fit": 1}, "method": "One abrupt interface between two stoichiometric slabs in vacuum, at 0 K, with the film strained to the substrate. Indices are on the axes of each space group's standard setting. Each crystal was relaxed beforehand in r²SCAN+rVV10 in VASP. The learned potential PET-MAD ranked its faces and endings, and with D3 chose the arrangement, and but for magnetic metals and some other magnets set the film's thinning and inner displacements and each slab's far face, which DFT holds as they are. r²SCAN+rVV10 in our DFT code (PAW, 480 eV, dipole correction) relaxed up to 6 Å on each side of the interface, and the same atoms of each slab alone, for up to three pairs of endings. The values are those of the pair with the highest work of separation less the cost of its two cuts, which is the potential's less what the bare slabs gain in DFT.", "check_against_measurements": {"summary": "The works were compared with published values for 30 pairs. The 6 pairs of solid elements, whose values rest on estimated surface energies, were 0.27 J/m² off (root mean square), but the 24 of a metal on a carbide, nitride or boride, mostly measured as liquid drops and then raised by 28% (the median by which the solid metals' calculated surface energies exceed their liquids' measured surface tensions), were 1.3 J/m² too high on average, and their differences hardly beat predicting none (1.15 against 1.26 J/m²). The work functions of 41 faces, nearly all of elements, were 0.31 eV off, and 0.11 eV too low on average. Works between other compounds, and the distance, are unchecked. About a fifth of the library was added after this comparison: most of its magnets, ordered alloys and semimetals, every crystal of over 24 atoms, and those with Pr, Nd or a noble gas.", "properties": {"work of separation": {"bar": "missed, with an error in a change of 1.18 J/m², against a bar of 0.45 and 1.44 for predicting no change", "least_change_taken_as_resolved": "1.45 J/m²"}, "contact potential": {"bar": "missed, with an error in a change of 0.41 eV, against a bar of 0.30 and 0.82 for predicting no change", "least_change_taken_as_resolved": "0.45 eV"}}}, "warnings": ["Nothing tests how far the two crystals would react in time, or whether this interface could be grown. Other faces, endings or oxygen contents can give very different values."], "caution": "Some of these results are doubtful; see the notes after them.", "substrate": {"formula": "V3S", "space_group": "I-42m", "lattice_lengths_A": [9.382, 9.382, 4.521], "face": "(101)", "cells_in_the_ending": 1, "outer_planes_before_relaxing": "VS, V₃ at 0.8 Å, V at 1.1 Å, VS at 1.6 Å", "on_the_relaxed_bare_face": "each element's outermost atom lies at a depth of 0.0 Å for S and 0.8 Å for V", "bare_work_function_eV": 4.08}, "film": {"formula": "Ti6O", "space_group": "P-31c", "lattice_lengths_A": [5.097, 5.097, 9.437], "face": "(10-10)", "cells_in_the_ending": 1, "outer_planes_before_relaxing": "Ti₄, Ti₄O at 1.5 Å, Ti₄O at 3.0 Å", "on_the_relaxed_bare_face": "each element's outermost atom lies at a depth of 0.0 Å for Ti and 1.3 Å for O", "note": "The lattice lengths are the unstrained crystal's, and the bare levels the strained film's.", "bare_work_function_eV": 3.29}, "fit": "2 cells of Ti₆O(10-10) on 2 of V₃S(101), with [0001] along [010], in 97.7 Å² and 180 atoms; the film is strained by +2.2% and −0.6% in the plane and −1.6% along its normal", "values": {"work_of_separation_J_per_m2": 3.93, "shortest_distance_across_A": 2.42, "contact_potential_eV": -0.79}, "standard_errors": {"work_of_separation_J_per_m2": 0.02, "contact_potential_eV": 0.06, "shortest_distance_across_A": 0.05}, "definitions": {"work_of_separation_J_per_m2": "The energy to part the interface into two relaxed slabs, with the film still strained.", "shortest_distance_across_A": "The shortest distance between an atom of the substrate and one of the film.", "contact_potential_eV": "The film's work function less the substrate's, on the bare faces that join.", "standard_errors": "Rough allowances for tied endings, a field in a slab, charge in r²SCAN's bands or a semimetal's gap on the k-mesh. They aren't statistical, and leave out the method's own error."}, "search": ["the learned potential PET-MAD, with D3's dispersion, relaxed 128 placings of 6 pairs of endings, and has a work of separation of 4.67 J/m² for this one", "V₃S ends, before relaxing and in one cell of its face, in VS, V₃ at 0.8 Å, V at 1.1 Å, VS at 1.6 Å", "Ti₆O ends, before relaxing and in one cell of its face, in Ti₄, Ti₄O at 1.5 Å, Ti₄O at 3.0 Å"], "other_endings": ["in the same DFT with V₃S ending in V₂, VS₂ at 0.6 Å, V at 0.9 Å, V₂ at 1.3 Å, which ranks 0.04 J/m² behind: contact potential −0.67 eV and work of separation 3.98 J/m², with a bare work function of 3.96 eV for V₃S and Ti–S nearest across (its joined cell's furthest atom, of V, moved 1.11 Å)", "in the same DFT with Ti₆O ending in Ti₂, Ti₄O at 1.5 Å, Ti₄O at 3.0 Å (the cut goes through a plane of Ti₄, and leaves it partly filled, with Ti₂), which ranks 0.19 J/m² behind: contact potential −0.76 eV and work of separation 3.90 J/m², with a bare work function of 3.32 eV for Ti₆O and O–V nearest across (its joined cell's furthest atom, of Ti, moved 2.71 Å; less sure, for a rearranged joined cell and a rearranged bare slab)", "another pair of endings ties with the first, in this ranking or in the potential's alone, so its values could have come first"], "bonding": "shortest distance across 2.42 Å (Ti–S, the film's atom first); contacts within 1.17 times their covalent radii and 0.7 Å of both atoms' shortest: Ti–S 10.2 per nm² at 2.42–2.91 Å, Ti–V 34.8 per nm² at 2.48–3.20 Å", "structure": {"cell_A": [[-6.28, 6.971, 0.0], [-7.738, -6.971, 0.0], [0.0, 0.0, 38.4]], "symbols": "V V V S S V V V S V V V V V V S V V V S S V V V S V V V V V V S V V V S S V V V S V V V V V V S V V V S S V V V S V V V V V V S V V V S S V V V S V V V V V V S V V V S S V V V S V V V V V V S Ti Ti O Ti Ti Ti Ti O Ti Ti Ti Ti Ti Ti Ti Ti O Ti Ti Ti Ti O Ti Ti Ti Ti Ti Ti Ti Ti O Ti Ti Ti Ti O Ti Ti Ti Ti Ti Ti Ti Ti O Ti Ti Ti Ti O Ti Ti Ti Ti Ti Ti Ti Ti O Ti Ti Ti Ti O Ti Ti Ti Ti Ti Ti Ti Ti O Ti Ti Ti Ti O Ti Ti Ti Ti Ti Ti", "substrate_atoms": 96, "positions_from_the_learned_potential_A": [[-11.07, -1.49, 7.51], [-8.48, -0.74, 7.41], [-7.89, -3.53, 7.8], [-1.41, 1.52, 7.63], [-5.67, 5.22, 7.15], [-3.73, 0.85, 7.89], [-6.18, 0.52, 8.25], [-4.87, 3.21, 8.44], [-9.31, -2.1, 8.95], [-2.64, 2.9, 9.17], [-11.45, -1.19, 9.71], [-1.78, 0.26, 9.69], [-6.27, 5.12, 9.67], [-7.68, -4.48, 10.01], [-4.41, 1.26, 10.37], [-6.54, 0.27, 10.58], [-4.44, 3.49, 11.11], [-9.57, -2.33, 11.22], [-1.97, 2.02, 11.61], [-10.02, -0.06, 11.74], [-7.36, -2.97, 11.77], [-12.18, -0.88, 12.06], [-7.8, -0.71, 12.36], [-6.35, 1.75, 12.48], [-10.75, -3.37, 12.96], [-4.06, 1.49, 13.19], [-5.17, 4.17, 13.63], [-10.39, -1.19, 13.77], [-8.52, -3.16, 13.82], [-1.44, 1.39, 14.12], [-13.03, -0.11, 14.41], [-8.28, -0.9, 14.69], [-5.81, 2.08, 15.19], [-3.3, 3.19, 15.3], [-3.4, 0.46, 15.64], [-11.73, -1.53, 15.63], [-8.58, -4.16, 15.99], [-6.22, 4.68, 15.93], [-9.51, -1.96, 16.48], [-0.85, 0.41, 16.62], [-4.31, 1.95, 17.14], [-5.65, 0.01, 17.28], [-6.47, 2.5, 17.8], [-4.31, 4.36, 17.59], [-9.9, -4.48, 17.8], [-9.97, 0.12, 18.4], [-7.72, -1.99, 18.45], [-10.09, -2.29, 18.81], [-4.06, -1.49, 7.51], [-1.47, -0.74, 7.41], [-7.16, 3.44, 7.8], [-8.42, 1.52, 7.63], [-6.4, -1.75, 7.15], [-10.74, 0.85, 7.89], [-13.19, 0.52, 8.25], [-5.6, -3.76, 8.44], [-8.58, 4.87, 8.95], [-9.65, 2.9, 9.17], [-4.44, -1.19, 9.71], [-8.79, 0.26, 9.69], [-7.0, -1.85, 9.67], [-6.95, 2.49, 10.01], [-11.42, 1.26, 10.37], [-13.54, 0.27, 10.58], [-5.17, -3.48, 11.11], [-8.84, 4.64, 11.22], [-8.98, 2.02, 11.61], [-3.01, -0.06, 11.74], [-6.63, 4.0, 11.77], [-5.17, -0.88, 12.06], [-0.79, -0.71, 12.36], [-7.08, -5.22, 12.48], [-3.74, -3.37, 12.96], [-11.08, 1.49, 13.2], [-5.9, -2.81, 13.64], [-3.39, -1.2, 13.76], [-7.8, 3.82, 13.78], [-8.47, 1.34, 14.1], [-6.02, -0.14, 14.41], [-1.28, -0.85, 14.69], [-6.54, -4.89, 15.25], [-10.35, 3.18, 15.32], [-10.42, 0.48, 15.69], [-4.73, -1.54, 15.65], [-7.88, 2.81, 15.87], [-6.95, -2.32, 15.99], [-2.49, -1.96, 16.42], [-7.87, 0.38, 16.6], [-11.33, 1.96, 17.25], [-12.66, -0.0, 17.28], [-7.15, -4.49, 18.12], [-5.11, -2.59, 17.65], [-9.15, 2.51, 17.71], [-2.97, 0.14, 18.37], [-6.93, 5.0, 18.39], [-3.05, -2.22, 18.71], [-8.56, -3.89, 31.18], [-3.91, 3.41, 31.18], [-4.29, 1.5, 31.25], [-0.75, -0.1, 31.18], [-11.71, -0.39, 31.18], [-2.78, 1.18, 29.88], [-9.68, -1.68, 29.88], [-13.24, -0.25, 29.86], [-6.49, -5.15, 29.77], [-5.98, 4.65, 29.76], [-0.63, 0.13, 28.36], [-11.83, -0.62, 28.36], [-8.64, -4.03, 28.35], [-3.82, 3.54, 28.35], [-2.84, 1.19, 26.9], [-9.63, -1.68, 26.91], [-10.1, -3.73, 26.91], [-6.45, -5.09, 26.9], [-6.01, 4.61, 26.9], [-8.69, -4.14, 25.46], [-3.77, 3.65, 25.45], [-11.31, 1.5, 25.46], [-0.67, 0.07, 25.46], [-11.8, -0.56, 25.46], [-6.47, -5.13, 24.02], [-6.02, 4.6, 23.98], [-2.89, 1.13, 24.03], [-9.6, -1.62, 23.99], [-8.63, -4.0, 22.64], [-3.8, 3.52, 22.42], [-4.3, 1.46, 22.6], [-0.69, 0.15, 22.52], [-11.87, -0.66, 22.57], [-3.0, 0.98, 21.07], [-9.51, -1.59, 21.05], [-13.29, -0.25, 21.08], [-6.5, -5.24, 21.19], [-6.1, 4.68, 21.1], [-0.55, 0.26, 19.52], [-11.94, -0.91, 19.71], [-8.98, -4.16, 20.07], [-4.36, 2.87, 19.48], [-4.69, -0.4, 31.18], [-7.78, -0.08, 31.18], [-8.16, -1.99, 31.25], [-4.62, -3.59, 31.18], [-7.85, 3.1, 31.18], [-6.65, -2.3, 29.88], [-5.81, 1.81, 29.88], [-9.37, 3.24, 29.86], [-2.62, -1.66, 29.77], [-9.85, 1.17, 29.76], [-4.5, -3.36, 28.36], [-7.96, 2.87, 28.36], [-4.77, -0.54, 28.35], [-7.69, 0.05, 28.35], [-6.71, -2.29, 26.9], [-5.77, 1.8, 26.91], [-6.23, -0.24, 26.91], [-2.58, -1.61, 26.9], [-9.88, 1.12, 26.9], [-4.82, -0.66, 25.46], [-7.64, 0.16, 25.45], [-7.44, 4.98, 25.46], [-4.54, -3.42, 25.46], [-7.93, 2.93, 25.46], [-2.57, -1.62, 23.99], [-9.92, 1.09, 23.99], [-6.75, -2.36, 24.01], [-5.7, 1.87, 24.06], [-4.79, -0.58, 22.62], [-7.64, 0.06, 22.54], [-8.14, -1.96, 22.52], [-4.58, -3.38, 22.52], [-8.02, 2.83, 22.66], [-6.79, -2.49, 20.98], [-5.82, 1.78, 21.29], [-9.45, 3.15, 21.16], [-2.63, -1.72, 21.04], [-9.85, 1.08, 21.15], [-4.68, -3.99, 19.61], [-7.95, 2.91, 19.88], [-4.98, -0.81, 19.8], [-7.54, 0.3, 19.47]], "relaxed_positions_A": [[-11.07, -1.49, 7.51], [-8.48, -0.74, 7.41], [-7.89, -3.53, 7.8], [-1.41, 1.52, 7.63], [-5.67, 5.22, 7.15], [-3.73, 0.85, 7.89], [-6.18, 0.52, 8.25], [-4.87, 3.21, 8.44], [-9.31, -2.1, 8.95], [-2.64, 2.9, 9.17], [-11.45, -1.19, 9.71], [-1.78, 0.26, 9.69], [-6.27, 5.12, 9.67], [-7.68, -4.48, 10.01], [-4.41, 1.26, 10.37], [-6.54, 0.27, 10.58], [-4.44, 3.49, 11.11], [-9.57, -2.33, 11.22], [-1.97, 2.02, 11.61], [-10.02, -0.06, 11.74], [-7.36, -2.97, 11.77], [-12.18, -0.88, 12.06], [-7.8, -0.71, 12.36], [-6.35, 1.75, 12.48], [-10.75, -3.37, 12.96], [-4.07, 1.51, 13.22], [-5.18, 4.18, 13.61], [-10.34, -1.19, 13.81], [-8.54, -3.17, 13.84], [-1.45, 1.35, 14.14], [-13.0, -0.1, 14.42], [-8.2, -0.94, 14.7], [-5.81, 2.1, 15.2], [-3.3, 3.25, 15.29], [-3.37, 0.54, 15.68], [-11.69, -1.48, 15.66], [-8.59, -4.19, 16.0], [-6.15, 4.67, 15.95], [-9.47, -1.97, 16.48], [-0.84, 0.38, 16.64], [-4.29, 2.02, 17.15], [-5.59, 0.03, 17.33], [-6.46, 2.46, 17.8], [-4.25, 4.4, 17.65], [-9.88, -4.49, 17.83], [-9.9, 0.08, 18.42], [-7.66, -2.03, 18.47], [-10.05, -2.33, 18.87], [-4.06, -1.49, 7.51], [-1.47, -0.74, 7.41], [-7.16, 3.44, 7.8], [-8.42, 1.52, 7.63], [-6.4, -1.75, 7.15], [-10.74, 0.85, 7.89], [-13.19, 0.52, 8.25], [-5.6, -3.76, 8.44], [-8.58, 4.87, 8.95], [-9.65, 2.9, 9.17], [-4.44, -1.19, 9.71], [-8.79, 0.26, 9.69], [-7.0, -1.85, 9.67], [-6.95, 2.49, 10.01], [-11.42, 1.26, 10.37], [-13.54, 0.27, 10.58], [-5.17, -3.48, 11.11], [-8.84, 4.64, 11.22], [-8.98, 2.02, 11.61], [-3.01, -0.06, 11.74], [-6.63, 4.0, 11.77], [-5.17, -0.88, 12.06], [-0.79, -0.71, 12.36], [-7.08, -5.22, 12.48], [-3.74, -3.37, 12.96], [-11.08, 1.51, 13.22], [-5.92, -2.8, 13.63], [-3.35, -1.19, 13.79], [-7.82, 3.82, 13.81], [-8.48, 1.3, 14.13], [-6.0, -0.12, 14.42], [-1.22, -0.89, 14.69], [-6.54, -4.86, 15.27], [-10.35, 3.24, 15.31], [-10.43, 0.56, 15.73], [-4.69, -1.49, 15.66], [-7.9, 2.77, 15.89], [-6.88, -2.35, 16.02], [-2.48, -1.95, 16.41], [-7.87, 0.34, 16.64], [-11.31, 2.02, 17.3], [-12.62, 0.0, 17.33], [-7.08, -4.56, 18.27], [-5.03, -2.53, 17.69], [-9.14, 2.55, 17.74], [-2.93, 0.09, 18.39], [-6.86, 4.95, 18.39], [-2.98, -2.25, 18.75], [-8.53, -3.9, 31.24], [-3.89, 3.4, 31.24], [-4.27, 1.49, 31.31], [-0.73, -0.11, 31.24], [-11.69, -0.4, 31.24], [-2.76, 1.17, 29.94], [-9.66, -1.69, 29.94], [-13.22, -0.26, 29.92], [-6.47, -5.16, 29.83], [-5.96, 4.64, 29.82], [-0.61, 0.12, 28.41], [-11.81, -0.63, 28.42], [-8.62, -4.04, 28.41], [-3.8, 3.53, 28.4], [-2.82, 1.18, 26.96], [-9.61, -1.69, 26.96], [-10.08, -3.74, 26.97], [-6.43, -5.1, 26.96], [-5.99, 4.59, 26.95], [-8.66, -4.15, 25.51], [-3.75, 3.64, 25.51], [-11.28, 1.49, 25.52], [-0.65, 0.06, 25.52], [-11.78, -0.57, 25.51], [-6.44, -5.13, 24.07], [-5.99, 4.57, 24.04], [-2.86, 1.12, 24.09], [-9.6, -1.63, 24.05], [-8.61, -4.0, 22.69], [-3.8, 3.5, 22.42], [-4.28, 1.45, 22.66], [-0.68, 0.16, 22.59], [-11.87, -0.71, 22.62], [-2.98, 0.95, 21.12], [-9.46, -1.59, 21.1], [-13.29, -0.28, 21.15], [-6.49, -5.26, 21.21], [-6.08, 4.65, 21.14], [-0.55, 0.22, 19.58], [-11.92, -0.92, 19.77], [-8.95, -4.19, 20.14], [-4.43, 2.76, 19.49], [-4.66, -0.42, 31.24], [-7.76, -0.09, 31.24], [-8.14, -2.0, 31.31], [-4.59, -3.6, 31.24], [-7.82, 3.08, 31.24], [-6.63, -2.31, 29.94], [-5.79, 1.8, 29.94], [-9.35, 3.23, 29.92], [-2.6, -1.67, 29.83], [-9.83, 1.16, 29.82], [-4.48, -3.37, 28.41], [-7.94, 2.86, 28.42], [-4.75, -0.55, 28.41], [-7.67, 0.04, 28.4], [-6.69, -2.31, 26.96], [-5.74, 1.79, 26.96], [-6.21, -0.26, 26.97], [-2.56, -1.62, 26.96], [-9.86, 1.11, 26.95], [-4.8, -0.67, 25.51], [-7.62, 0.15, 25.51], [-7.42, 4.97, 25.52], [-4.52, -3.43, 25.52], [-7.91, 2.91, 25.51], [-2.55, -1.62, 24.05], [-9.87, 1.07, 24.07], [-6.71, -2.38, 24.08], [-5.7, 1.86, 24.12], [-4.75, -0.6, 22.67], [-7.64, 0.04, 22.61], [-8.1, -1.98, 22.61], [-4.58, -3.37, 22.58], [-8.0, 2.8, 22.73], [-6.77, -2.5, 21.05], [-5.81, 1.75, 21.33], [-9.43, 3.1, 21.23], [-2.62, -1.77, 21.09], [-9.8, 1.04, 21.23], [-4.67, -4.01, 19.66], [-7.95, 2.84, 19.92], [-4.95, -0.84, 19.86], [-7.52, 0.24, 19.53]], "largest_force_eV_per_A": 0.026}, "notes_on_the_results": {"warnings": ["Alone, the slab of V₃S has rearranged, moving an atom of S by 1.6 Å. Its bare levels are that slab's, and the work is measured against it."]}, "run_times": ["structure search with the learned potential PET-MAD and D3 (180 atoms): 1,261 s on 16 vCPUs (AMD EPYC).", "r²SCAN+rVV10 relaxation of a slab in our DFT code, 7 runs (84 to 180 atoms): 112 to 921 s each on 16 vCPUs (AMD EPYC, Intel Xeon).", "r²SCAN+rVV10 single point of a slab in our DFT code, 3 runs (180 atoms): 341 to 529 s each on 60 vCPUs (AMD EPYC, Intel Xeon).", "r²SCAN+rVV10 single point of a slab in our DFT code, 4 runs (84 to 96 atoms): 66 to 361 s each on 16 vCPUs (AMD EPYC, Intel Xeon)."]}